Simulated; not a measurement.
{"formula": "Y2AgSn3", "space_group": "Fmmm", "property": "optical response and colour of a metal", "method": {"name": "r²SCAN", "program": "dft", "known_error": "In our tests on 21 metals, its reflectance near 633 nm missed the measured one by 4 percentage points in the median, but by 19 to 28 in copper, TiN and AuAl₂, and in an earlier test by 38 in VN."}, "notes": ["The spectrum is that of independent particles, without local fields or spin–orbit coupling. The free electrons' damping isn't calculated, but taken as 0.1 eV. The transitions between bands are smeared by 0.1 eV, and their lifetimes, which would smooth peaks and dips, are left out.", "A reflectance is a flat surface's at normal incidence, and the colour is that of its mirror reflection in daylight. They and ε are means over polarisations. The film is free-standing and has that mean ε, and the sunlight is AM1.5G. The sphere is far smaller than the wavelength, and a value for a range is a mean over photon energy.", "The lowest plasmon is taken as the first energy at which ε₁ rises through zero with an ε₂ under 2, or under 5 if that zero is sharp. The strongest peak of energy loss can lie far higher. Over 8 eV ε₁ often grazes zero, so the plasmon can be many eV wide, and another zero could have counted. Its energy hasn't been tested against measurement."], "caution": "The crystal's structure or ground state is in some doubt; see the notes after the results.", "structure": {"cell": {"a": 10.166, "b": 7.085, "c": 16.566}, "sites": [["Y", "8f", 0.25, 0.25, 0.25], ["Y", "8h", 0, 0.2424, 0], ["Ag", "8i", 0, 0, 0.3326], ["Sn", "8i", 0, 0, 0.1674], ["Sn", "16n", 0.2632, 0, 0.0862]], "relaxed_in": "r²SCAN", "starting_structure": "a guess, made by putting other elements into a known structure and scaling its cell"}, "values": {"unscreened_plasma_energy_of_free_electrons_eV": 3.4, "least_unscreened_plasma_energy_over_polarisations_eV": 3.01, "polarisation_of_plasmon_and_onset": "along b", "lowest_plasmon_eV": 13.3, "interband_onset_eV": null, "reflectance_percent": {"450 nm": 56, "550 nm": 59, "633 nm": 62, "650 nm": 62}, "permittivity_at_633_nm": {"ε1": -6.5, "ε2": 24}, "interband_ε2": {"0.5 eV": 74, "0.75 eV": 61, "1 eV": 47, "1.25 eV": 40, "1.5 eV": 31, "2 eV": 23, "3 eV": 15, "5 eV": 6.9}, "plasmonic_quality_−ε1/ε2_at_633_nm": 0.26, "colour_CIELAB": {"L*": 82, "a*": 1, "b*": 4, "C*": 4}, "sunlight_absorbed_by_an_opaque_piece_percent": 37, "daylight_through_a_10_nm_film_percent": 21, "width_of_hyperbolic_range_eV": 0.0, "absorption_of_a_small_sphere_in_water_um2_per_um3": {"400 to 700 nm": 14, "700 to 1350 nm": 4.1}, "mean_interband_ε2_from_800_to_2500_nm": 50}, "ground_state": {"method": "r²SCAN", "program": "dft", "energy_above_hull_meV_per_atom": 185, "magnetic_order": "none"}, "notes_on_the_results": {"notes": ["The free electrons' plasma energy is 3.40 eV (3.2 along a, 4.0 along b and 3.0 along c). The plasmon is given for light polarised along b, where the crystal conducts best. That polarisation's ε₁ first rises through zero at 0.88 eV, but with an ε₂ of 47 that is too damped to count as a plasmon. The lowest zero that is sharp, or has little loss, is the plasmon at 13.30 eV.", "For light polarised along b, the ε₂ of the transitions between bands is already over 1 at 0.3 eV, the lowest energy that is looked at, so no onset is given. A clear window, in which it stays under 1 just above the plasmon, is looked for only where the plasmon lies under 5 eV.", "At 633 nm, depending on the polarisation, it reflects 64% along a, 66% along b and 56% along c, a contrast of 10 points.", "The absorption of a small sphere of it in water has no strong, clear peak between 0.5 and 5 eV, but rises to 73 μm² per μm³ by 5 eV. The sphere's plasmon needs ε₁ near −3.5 and a small ε₂.", "From 0.96 eV to 1.33 eV, ε₁ is negative for one polarisation and positive for another, and that is the widest of several such stretches. But to count as hyperbolic it has to be larger in size than ε₂ in both, and no such range is 0.05 eV wide. Within that stretch it comes nearest at 1.16 eV, where ε is −14 + 48i along a, −2.0 + 41i along b and 5.4 + 38i along c.", "The remaining notes are on the crystal's structure and ground state.", "The crystal's relaxation moved far from the starting structure."]}, "run_times": {"this_property": ["r²SCAN single point with independent-particle optics (12 atoms, 245 k-points, 188 bands, k·p interpolation between the k-points): 3.2 min on 4 vCPUs (AMD EPYC)."]}}